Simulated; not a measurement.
{"formula": "C14H16CoN6O4S2", "space_group": "P-1", "property": "magnetic ground state among collinear orders", "method": {"name": "r²SCAN+rVV10", "program": "dft", "known_error": "On insulators without a U in our tests, it told rightly whether a magnet has a net moment or is an antiferromagnet in 124 of 135, missed measured ordered moments by 0.4 μB on average, and gave an order to 9 of 22 that really have none. Its competing phases and elements may have used any of our builds. Put on one zero, their energies agreed within 0.13 meV per atom in nine of ten, but about one magnetic run in fifty ended in another state."}, "notes": ["The moments are spins alone, and a site's is that within a sphere whose radius is about 0.4 of its atom's shortest bond.", "A label such as N1 counts that element's sites, in the structure's order.", "Without a U, the gap in r²SCAN+rVV10 of a compound with moments on an open d shell can be several times too narrow."], "caution": "Some of these results are doubtful; see the notes after them.", "structure": {"cell": {"a": 7.406, "b": 7.944, "c": 8.898, "alpha": 73.88, "beta": 70.25, "gamma": 65.64}, "sites": [["Co", "1a", 0, 0, 0], ["C", "2i", 0.0041, 0.2527, 0.3778], ["C", "2i", 0.0455, 0.1793, 0.2399], ["C", "2i", 0.1537, 0.3167, 0.4021], ["C", "2i", 0.1759, 0.7443, 0.5027], ["C", "2i", 0.2569, 0.8769, 0.6706], ["C", "2i", 0.31, 0.8076, 0.5284], ["C", "2i", 0.4337, 0.7656, 0.0701], ["O", "2i", 0.0521, 0.2401, 0.8587], ["O", "2i", 0.17, 0.3048, 0.5391], ["N", "2i", 0.081, 0.886, 0.7837], ["N", "2i", 0.2728, 0.3818, 0.2689], ["N", "2i", 0.2961, 0.8832, 0.0225], ["H", "2i", 0.0735, 0.2577, 0.7409], ["H", "2i", 0.1628, 0.2679, 0.8709], ["H", "2i", 0.188, 0.1657, 0.1469], ["H", "2i", 0.2096, 0.6923, 0.3923], ["H", "2i", 0.2473, 0.4122, 0.1578], ["H", "2i", 0.3566, 0.9277, 0.6966], ["H", "2i", 0.3805, 0.4232, 0.2782], ["H", "2i", 0.4549, 0.8015, 0.4408], ["S", "2i", 0.3769, 0.4019, 0.8642]], "relaxed_in": "r²SCAN+rVV10", "starting_structure": "a measured one from the Crystallography Open Database"}, "values": {"magnetic_order": "ferromagnetic", "kind_of_order_is_decided_in_this_method": false, "net_moment_μB_per_formula_unit": 3.0, "magnetisation_T": 0.079, "site_moments_μB": {"Co": 2.58, "N1": 0.03}, "list_of_orders": [{"order": "spins opposed in all of the Co–Co pairs at 7.41 Å, all at 7.94 Å and none at 8.90 Å", "energy_meV_per_magnetic_atom": -0.1}, {"order": "spins opposed in all of the Co–Co pairs at 7.41 Å, all at 7.94 Å and all at 8.90 Å", "energy_meV_per_magnetic_atom": -0.1}, {"order": "spins opposed in all of the Co–Co pairs at 7.41 Å, none at 7.94 Å and all at 8.90 Å", "energy_meV_per_magnetic_atom": -0.1}, {"order": "spins opposed in all of the Co–Co pairs at 7.41 Å, none at 7.94 Å and none at 8.90 Å", "energy_meV_per_magnetic_atom": -0.1}, {"order": "parallel spins", "energy_meV_per_magnetic_atom": 0}]}, "ground_state": {"method": "r²SCAN+rVV10", "program": "dft", "energy_above_hull_meV_per_atom": 189}, "notes_on_the_results": {"notes": ["By their coarse meshes of k-points, the list's energies can be several meV off.", "The magnetic order is undecided, since the lowest states are too close to rank with confidence. One of them has opposed spins and no net moment, and the values are for another. The spins lie 7.4 Å or more apart and hardly couple, so they would be paramagnetic at all but the lowest temperatures.", "No state is clearly lower than this one, of those found from nine collinear starts. The list's distances and energies, per Co, are from rougher runs with fewer k-points, on the structure relaxed from parallel spins. With the full k-points, and relaxed only where that promised a gain, the best other state lies 0.1 meV per Co lower. That is so slight that parallel spins are shown by convention. The list leaves out further states, from 0.0 up.", "Other spin states of Co were relaxed from the one that is given, of a net 3 μB per Co, with any net moment held. They kept its symmetry, so another distortion could lower them. The state of 1 μB lies 36 meV per Co higher."]}}